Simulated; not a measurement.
{"material": "amorphous Al₂O₃", "defect": "B in place of Al", "method": "These results are calculated by density functional theory, in the hybrid HSE06 unless a key names another functional. The film is modelled by 6 periodic cells, with no surface, which were chosen from 8 for a low energy and a wide gap. First the learned potential PET-MAD-S 1.6 quenched them from the melt at about 60 K/ps, with springs to keep hot anions from pairing. r²SCAN then aged each by keeping whichever of over 100 local disturbances lowered it, and r²SCAN+rVV10 relaxed it to zero stress. Plain r²SCAN then relaxed its atoms once more. Each site is a random Al atom of a cell. The film only relaxes about the defect, and isn't melted or annealed with it, so an impurity that was there during growth may be bonded otherwise. Our plane-wave PAW DFT code relaxed each charge at fixed volume and spin, first in r²SCAN (500 eV) from distorted starts and from the neighbouring charges' structures, and then in HSE06 (450 eV) from the best of those, at the k-point (¼, ¼, ¼), with Γ too for the band edges. Spin–orbit coupling and zero-point motion are left out. Charged cells have Kumagai and Oba's correction, and vertical levels that of Gake et al., both in our own code, with the film's dielectric constants from perturbation theory in r²SCAN, at Γ in one to three of its cells.", "known_error": "In our tests, mostly on vacancies, H and main-group guests in oxides and nitrides, a site's thermodynamic level in HSE06 moved by 0.05 eV in VASP at the same structures (root mean square), by 0.2 in a cell four times as large, and by 0.2 with 60% more starts, which moved a mean of six sites by 0.1. Most hardly moved, and a few by 1 eV or more. Those starts moved HSE06's vertical levels by 0.4 eV, and formation energies in both HSE06 and r²SCAN by 0.2, apart from two sites in Si₃N₄. Where we compared them, HSE06's gaps of such cells lay from about 1.5 eV under measured ones (SiO₂ and AlN) to about 1 over (Nb₂O₅), so whether a level near an edge is in a real film's gap isn't settled.", "check_against_measurements": "In HSE06, eleven vertical levels in amorphous oxides were 0.9 eV from measured absorption, photoemission and detrapping energies (root mean square), which misses our bar of 0.6, though an absorption also has the attraction that these leave out. The error in a change was 1.2 eV, against 2.1 for predicting none. HSE06's thermodynamic levels in two silicate glasses failed against redox potentials in melts: under 80% of pairs were in order, and changes were worse than predicting none. A melt compensates each charge and these cells don't, and the errors follow the defect's charge, by about 1 eV for each unit.", "definitions": "A level is the Fermi level at which two relaxed charges are equal in energy, whatever barrier lies between them. A vertical level keeps the atoms of its first charge, and has no attraction between electron and hole. Each method's edges are its own highest filled and lowest empty levels of the same cell with nothing added. They can be tail states, and they and the film's own traps can lie on the miscoordinated atoms that a fast quench leaves. U is the level at which a charge gains an electron less that at which it loses one. It is given only at sites where every carrier is on or beside the defect, and the spin on the B changes in both steps with no bond between anions made or broken, so its mean needn't be the difference of the mean levels. A carrier counts as spread if under about half of it lies in a sphere of 15 atoms' volume. So small a cell can't hold a shallow, hydrogen-like state. A state with no unpaired electron is spin-restricted. Each method has its own state of each charge, which is the lowest that it found, except that one with a spread carrier has to be 0.7 eV lower to count, and one with a carrier trapped elsewhere 0.5 eV. Charges that weren't tried can be lower, as the film itself can trap further carriers. A bond is any contact within 0.45 Å of the covalent radii's sum that no third atom bridges at over 80°. Formation energies have the Fermi level at the method's own valence edge, and exchange atoms with α-rhombohedral B and fcc Al. They leave out what the glass itself gained, where undoing the defect shows a gain. If the B held all the change, its formal valence would be the charge plus 3. An atom's spin or share is that in its Voronoi cell.", "charges_tried": ["+1", "0", "−1"], "site": "6 of 6", "place_angstrom": [10.15, 7.38, 1.06], "bonds_of_the_Al_that_was_there_in_r2scan": "O at 1.75, O at 1.81, O at 1.85, O at 1.86, O at 1.88 Å", "the_host_cells_atoms_by_number_of_bonds_in_r2scan": {"Al": {"4": 23, "5": 18, "6": 3}, "O": {"2": 2, "3": 60, "4": 4}}, "structure_before_relaxing_made_from_the_r2scan_host": {"lattice_angstrom": [[10.379, -0.126, -0.168], [-0.122, 10.994, 0.298], [-0.164, 0.294, 10.325]], "positions_angstrom": {"Al1": [9.37, 5.5, 9.98], "Al2": [4.65, 4.14, 8.92], "Al3": [6.24, 9.67, 0.53], "Al4": [5.31, 1.0, 8.33], "Al5": [2.15, 4.43, 6.67], "Al6": [9.16, 10.41, 7.39], "Al7": [6.72, 7.25, 6.27], "Al8": [5.57, 5.66, 3.26], "Al9": [0.75, 8.6, 6.04], "Al10": [1.83, 10.7, 7.97], "Al11": [3.55, 9.36, 9.43], "Al12": [1.16, 7.33, 8.89], "Al13": [2.05, 1.73, 5.33], "Al14": [7.47, 1.43, 6.8], "Al15": [10.28, 11.08, 3.56], "Al16": [8.65, 8.2, 3.78], "Al17": [3.04, 5.98, 4.01], "Al18": [3.95, 3.55, 1.84], "Al19": [4.0, 6.62, 7.93], "Al20": [2.92, 0.42, 2.65], "Al21": [7.67, 2.97, 0.29], "Al22": [0.22, 1.63, 0.87], "Al23": [8.01, 4.48, 5.14], "Al24": [8.55, 0.62, 9.44], "Al25": [1.61, 8.7, 3.57], "Al26": [1.1, 4.72, 2.21], "Al27": [7.91, 8.29, 9.04], "Al28": [9.87, 2.8, 3.22], "Al29": [7.86, 5.78, 2.03], "Al30": [0.35, 6.05, 4.68], "Al31": [4.38, 8.55, 2.34], "Al32": [7.7, 0.39, 2.15], "Al33": [0.78, 10.07, 10.88], "Al34": [10.03, 5.36, 7.37], "Al35": [4.69, 3.72, 5.64], "Al36": [6.99, 10.04, 4.84], "Al37": [2.98, 2.4, 10.17], "Al38": [3.97, 9.02, 6.15], "Al39": [5.11, 0.81, 4.88], "Al40": [5.52, 6.89, 0.17], "Al41": [7.06, 4.31, 7.69], "Al42": [6.58, 2.65, 3.2], "Al43": [0.52, 2.28, 8.1], "O44": [4.55, 5.19, 4.71], "O45": [7.18, 8.22, 4.81], "O46": [6.41, 8.48, 9.95], "O47": [0.77, 9.97, 4.61], "O48": [6.97, 5.53, 6.29], "O49": [1.69, 1.3, 7.05], "O50": [0.57, 3.09, 1.83], "O51": [8.92, 2.34, 10.09], "O52": [8.6, 4.95, 8.4], "O53": [5.81, 9.51, 2.21], "O54": [10.44, 4.52, 3.46], "O55": [5.61, 1.06, 6.58], "O56": [8.2, 3.13, 3.87], "O57": [7.76, 3.13, 6.46], "O58": [5.17, 9.98, 5.28], "O59": [2.89, 7.78, 8.69], "O60": [2.81, 4.63, 2.67], "O61": [3.76, 3.77, 0.11], "O62": [8.71, 7.18, 10.12], "O63": [7.9, 10.87, 6.22], "O64": [0.64, 3.85, 7.33], "O65": [8.39, 4.48, 0.94], "O66": [7.63, 10.67, 0.83], "O67": [3.2, 5.08, 7.87], "O68": [5.5, 3.97, 2.48], "O69": [1.29, 2.3, 9.73], "O70": [0.74, 8.18, -0.24], "O71": [4.92, 7.58, 6.72], "O72": [1.93, 5.6, 5.42], "O73": [5.42, 2.56, 4.56], "O74": [4.33, 7.06, 3.25], "O75": [9.32, 1.2, 2.35], "O76": [6.41, 3.8, 9.38], "O77": [3.05, 9.62, 2.83], "O78": [6.94, 1.99, 1.59], "O79": [3.31, 0.85, 4.36], "O80": [7.06, 1.18, 8.53], "O81": [4.19, 8.06, 0.6], "O82": [9.46, 1.14, 7.66], "O83": [2.98, 3.16, 5.77], "O84": [8.5, 10.0, 3.59], "O85": [2.47, 8.45, 5.41], "O86": [6.21, 6.28, 1.62], "O87": [0.34, 5.85, 1.19], "O88": [2.14, 10.47, 9.74], "O89": [10.05, 7.63, 4.68], "O90": [1.61, 6.89, 3.4], "O91": [10.93, 8.78, 1.91], "O92": [3.58, 1.74, 1.61], "O93": [5.32, 3.91, 7.24], "O94": [10.02, 11.2, 10.48], "O95": [4.12, 2.17, 8.88], "O96": [3.39, 10.0, 7.56], "O97": [0.5, 5.73, 9.14], "O98": [4.87, 10.58, 9.69], "O99": [1.16, 11.48, 2.37], "O100": [6.63, 0.63, 3.67], "O101": [5.1, 6.08, 9.18], "O102": [7.79, 7.94, 7.4], "O103": [0.53, 7.24, 7.24], "O104": [0.4, 9.88, 7.29], "O105": [7.31, 5.49, 3.72], "O106": [0.53, 1.77, 4.43], "O107": [8.49, 9.93, 8.92], "O108": [8.81, 7.24, 2.33], "O109": [9.52, 5.26, 5.68], "B110": [10.15, 7.38, 1.06]}}, "gap_in_hse06_ev": 5.28, "gap_in_r2scan_ev": 4.16, "levels": [{"charges": "+1/0", "above_valence_edge_in_hse06_ev": 0.12, "below_conduction_edge_in_hse06_ev": 5.16, "above_valence_edge_in_r2scan_ev": -0.15, "notes_on_hse06": ["Here the spin changes on the atoms beside the B, and hardly on the B itself."]}, {"charges": "0/−1", "above_valence_edge_in_hse06_ev": 5.77, "below_conduction_edge_in_hse06_ev": -0.49, "above_valence_edge_in_r2scan_ev": 4.84, "notes_on_hse06": ["Here it lies above the conduction edge, so charge −1 is at best metastable.", "Here a carrier lies mainly on the film's atoms beyond the defect's first neighbours at charge −1, in a trap that the film has anyway or that the defect made."]}], "vertical_levels": [{"from_charge": "+1", "to_charge": "0", "above_valence_edge_in_hse06_ev": 2.64, "below_conduction_edge_in_hse06_ev": 2.64}], "states_in_hse06": [{"charge": "+1", "unpaired_electrons": 1, "carriers": "on or beside the defect", "lowest_of_the_charges_tried_at_fermi_levels": "below 0.12 eV", "formation_energy_in_r2scan_ev": 2.36, "correction_included_in_hse06_ev": 0.18, "bonds_of_the_added_B": "O at 1.45, O at 1.47, O at 1.49, O at 1.57 Å", "atoms_with_most_spin": [{"atom": "O70", "spin": 0.68, "from_the_added_atom_angstrom": 2.6, "bonds": "Al at 1.78, Al at 1.80 Å"}, {"atom": "O62", "spin": 0.23, "from_the_added_atom_angstrom": 1.6, "bonds": "B at 1.57, Al at 1.81, Al at 1.90 Å"}], "other_minima": [{"uncorrected_energy_over_this_in_hse06_ev": -0.45, "unpaired_electrons": 1, "carriers": "some trapped elsewhere in the film"}], "unpaired_electrons_tried_in_either_method": [1], "starts": {"HSE06": 4, "r²SCAN": 12}, "largest_force_ev_per_angstrom": 0.04, "relaxed_positions_of_atoms_that_moved_over_0.15_angstrom": {"Al1": [9.42, 5.65, 10.0], "Al12": [1.28, 7.2, 8.73], "Al25": [1.55, 8.62, 3.4], "Al33": [0.57, 9.92, 10.7], "O46": [6.53, 8.45, 10.05], "O47": [0.69, 9.83, 4.4], "O62": [9.08, 7.51, 10.24], "O70": [0.61, 8.26, -0.79], "O77": [2.95, 9.57, 2.7], "O87": [0.27, 6.09, 1.29], "O88": [2.03, 10.3, 9.67], "O91": [10.82, 8.41, 1.6], "O103": [0.61, 7.1, 7.13], "O104": [0.37, 9.88, 7.11], "B110": [9.98, 7.24, 1.3]}}, {"charge": "0", "unpaired_electrons": 0, "lowest_of_the_charges_tried_at_fermi_levels": "above 0.12 eV", "formation_energy_in_r2scan_ev": 2.22, "bonds_of_the_added_B": "O at 1.34, O at 1.37, O at 1.39 Å", "other_minima": [{"uncorrected_energy_over_this_in_hse06_ev": 0.36, "unpaired_electrons": 0}], "unpaired_electrons_tried_in_either_method": [0], "starts": {"HSE06": 3, "r²SCAN": 13}, "largest_force_ev_per_angstrom": 0.013, "relaxed_positions_of_atoms_that_moved_over_0.15_angstrom": {"Al2": [4.81, 4.01, 9.08], "Al3": [6.16, 9.76, 0.66], "Al4": [5.11, 0.71, 8.3], "Al6": [8.89, 10.07, 7.41], "Al7": [6.82, 7.39, 6.3], "Al9": [0.66, 8.47, 5.95], "Al10": [1.84, 10.29, 7.56], "Al11": [3.46, 9.4, 9.56], "Al12": [1.54, 6.82, 8.57], "Al19": [4.17, 6.58, 7.9], "Al25": [1.5, 8.77, 3.13], "Al27": [7.84, 8.25, 9.2], "Al29": [7.96, 6.03, 1.77], "Al33": [0.26, 9.79, 10.2], "Al34": [10.04, 5.07, 7.36], "Al38": [4.15, 9.19, 6.46], "Al43": [0.58, 1.98, 8.07], "O46": [6.27, 8.62, 9.91], "O47": [0.67, 9.72, 4.36], "O48": [7.08, 5.66, 6.32], "O49": [1.7, 1.03, 6.94], "O54": [10.38, 4.62, 3.33], "O55": [5.54, 1.23, 6.6], "O57": [7.58, 3.13, 6.51], "O59": [3.08, 7.81, 8.66], "O62": [8.34, 6.94, 10.17], "O64": [0.7, 3.61, 7.33], "O65": [8.57, 4.47, 0.96], "O67": [2.81, 5.49, 7.83], "O69": [1.35, 2.12, 9.71], "O70": [0.76, 7.66, -0.57], "O72": [1.9, 5.34, 5.25], "O76": [6.53, 3.72, 9.34], "O80": [6.97, 0.74, 8.51], "O82": [9.41, 0.93, 7.76], "O83": [3.07, 3.09, 5.94], "O85": [2.39, 9.08, 6.26], "O87": [0.58, 6.08, 1.18], "O88": [1.81, 10.16, 9.36], "O89": [9.81, 7.48, 4.79], "O90": [1.69, 7.14, 3.73], "O91": [11.21, 8.4, 1.31], "O93": [5.15, 4.3, 7.33], "O94": [10.01, 11.14, 10.64], "O96": [3.87, 10.26, 7.88], "O97": [0.48, 5.5, 9.15], "O98": [4.6, 10.72, 10.13], "O102": [7.78, 8.33, 7.45], "O103": [0.64, 6.95, 7.06], "O104": [0.12, 9.72, 7.1], "O107": [8.93, 9.64, 9.19], "O108": [8.73, 7.46, 2.3], "O109": [9.56, 4.99, 5.67], "B110": [11.11, 7.22, 0.6]}}, {"charge": "−1", "unpaired_electrons": 1, "carriers": "some trapped elsewhere in the film", "formation_energy_in_r2scan_ev": 7.06, "correction_included_in_hse06_ev": 0.29, "bonds_of_the_added_B": "O at 1.34, O at 1.37, O at 1.39 Å", "atoms_with_most_spin": [{"atom": "Al37", "spin": 0.3, "from_the_added_atom_angstrom": 6.0, "bonds": "O at 1.80, O at 1.80, O at 1.90, O at 1.93 Å"}, {"atom": "Al20", "spin": 0.17, "from_the_added_atom_angstrom": 5.0, "bonds": "O at 1.73, O at 1.78, O at 1.84, O at 1.88 Å"}, {"atom": "O92", "spin": 0.1, "from_the_added_atom_angstrom": 6.2, "bonds": "Al at 1.76, Al at 1.78, Al at 1.90 Å"}], "other_minima": [{"uncorrected_energy_over_this_in_hse06_ev": 0.12, "unpaired_electrons": 1, "carriers": "some spread over the cell"}, {"uncorrected_energy_over_this_in_hse06_ev": 0.22, "unpaired_electrons": 1}], "unpaired_electrons_tried_in_either_method": [1], "starts": {"HSE06": 5, "r²SCAN": 18}, "largest_force_ev_per_angstrom": 0.027, "relaxed_positions_of_atoms_that_moved_over_0.15_angstrom": {"Al2": [4.8, 3.87, 9.06], "Al4": [5.13, 0.67, 8.26], "Al6": [8.93, 10.12, 7.42], "Al7": [6.82, 7.39, 6.3], "Al9": [0.64, 8.46, 5.93], "Al10": [1.86, 10.29, 7.52], "Al11": [3.45, 9.41, 9.56], "Al12": [1.55, 6.82, 8.56], "Al19": [4.18, 6.58, 7.91], "Al25": [1.49, 8.77, 3.14], "Al27": [7.88, 8.23, 9.19], "Al29": [7.98, 6.05, 1.75], "Al33": [0.29, 9.79, 10.21], "Al34": [10.05, 5.05, 7.36], "Al37": [3.08, 2.1, 10.27], "Al38": [4.14, 9.17, 6.42], "Al43": [0.64, 1.98, 8.08], "O47": [0.62, 9.69, 4.35], "O48": [7.07, 5.66, 6.33], "O49": [1.71, 1.02, 6.92], "O54": [10.38, 4.62, 3.34], "O55": [5.54, 1.21, 6.56], "O57": [7.57, 3.14, 6.5], "O59": [3.09, 7.81, 8.66], "O60": [2.79, 4.8, 2.55], "O62": [8.38, 6.93, 10.17], "O64": [0.71, 3.6, 7.33], "O65": [8.56, 4.46, 0.96], "O67": [2.81, 5.49, 7.81], "O69": [1.36, 2.17, 9.72], "O70": [0.77, 7.65, -0.56], "O72": [1.9, 5.32, 5.24], "O76": [6.54, 3.69, 9.34], "O80": [7.02, 0.76, 8.47], "O82": [9.48, 0.92, 7.78], "O83": [3.07, 3.08, 5.92], "O85": [2.38, 9.05, 6.23], "O87": [0.56, 6.07, 1.17], "O88": [1.81, 10.13, 9.31], "O89": [9.79, 7.45, 4.8], "O90": [1.67, 7.14, 3.76], "O91": [11.22, 8.39, 1.32], "O92": [3.58, 1.93, 1.81], "O93": [5.15, 4.25, 7.33], "O94": [10.02, 11.14, 10.65], "O96": [3.84, 10.26, 7.82], "O97": [0.49, 5.5, 9.14], "O98": [4.71, 10.63, 10.03], "O99": [1.15, 11.49, 2.53], "O102": [7.79, 8.32, 7.45], "O103": [0.64, 6.94, 7.05], "O104": [0.13, 9.72, 7.07], "O107": [8.96, 9.63, 9.18], "O108": [8.74, 7.48, 2.29], "O109": [9.56, 4.98, 5.68], "B110": [11.11, 7.21, 0.6]}}]}